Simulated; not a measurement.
{"formula": "La6Co13In", "space_group": "I4/mcm", "property": "electric field gradients and quadrupole couplings", "method": {"name": "r²SCAN", "program": "dft", "known_error": "In our tests on 74 crystals, none a known magnet or with a U, 83 quadrupole couplings lay typically 10% from the measured ones, but small ones can be far off, and in four salts with nearly degenerate d orbitals Fe's Mössbauer splittings were mostly 1.6 to 3 times too large."}, "notes": ["The gradients are for atoms at rest. Vzz is the tensor's principal value of largest size. A coupling is the size of eQVzz/h, for the isotope's tabulated quadrupole moment Q (Stone, IAEA, INDC(NDS)-0833, 2021). A site's number counts its element's sites in the structure's order.", "Spin–orbit coupling is left out, which can move the gradients at and beside In. In our tests it moved some heavy elements' by next to nothing, and Bi's in Bi₂Se₃ by over half.", "The gradients are those of the magnetic state, whose order, uneven filling of the orbitals or slight distortion can give a site a gradient or an asymmetry that the structure's symmetry forbids. Where it makes a site's atoms differ, the largest is given. An NQR line leaves out the hyperfine field of that order, which would split it.", "The remaining notes are on the crystal's structure and ground state.", "r²SCAN puts the magnetic metals Cr, Fe and Co too low in energy beside many of their compounds, so one that has been made can seem unstable, most of all where that element is among its competing phases.", "r²SCAN can give a metal moments that are too large, or that the real one lacks, and can choose the wrong order."], "caution": "Some of these results are doubtful; see the notes after them.", "structure": {"cell": {"a": 7.926, "c": 24.292}, "sites": [["La", "8f", 0, 0, 0.1035], ["La", "16l", 0.1583, 0.6583, 0.1824], ["Co", "4d", 0, 0.5, 0], ["Co", "16k", 0.0641, 0.209, 0], ["Co", "16l", 0.112, 0.612, 0.4147], ["Co", "16l", 0.1793, 0.6793, 0.0544], ["In", "4a", 0, 0, 0.25]], "relaxed_in": "r²SCAN", "starting_structure": "a calculated one from the Materials Project"}, "values": {"sites": {"La1": {"Vzz_1e21_V_per_m2": 0.26, "asymmetry": 0.0, "isotope": "139La", "quadrupole_coupling_size_MHz": 1.28, "highest_NQR_line_MHz": 0.274}, "La2": {"Vzz_1e21_V_per_m2": 6.12, "asymmetry": 0.34, "isotope": "139La", "quadrupole_coupling_size_MHz": 30.5, "highest_NQR_line_MHz": 6.46}, "Co1": {"Vzz_1e21_V_per_m2": -2.13, "asymmetry": 0.95, "isotope": "59Co", "quadrupole_coupling_size_MHz": 21.6, "highest_NQR_line_MHz": 4.19}, "Co2": {"Vzz_1e21_V_per_m2": -1.97, "asymmetry": 0.09, "isotope": "59Co", "quadrupole_coupling_size_MHz": 20.0, "highest_NQR_line_MHz": 4.29}, "Co3": {"Vzz_1e21_V_per_m2": -2.13, "asymmetry": 0.06, "isotope": "59Co", "quadrupole_coupling_size_MHz": 21.6, "highest_NQR_line_MHz": 4.63}, "Co4": {"Vzz_1e21_V_per_m2": 3.37, "asymmetry": 0.65, "isotope": "59Co", "quadrupole_coupling_size_MHz": 34.3, "highest_NQR_line_MHz": 7.02}, "In": {"Vzz_1e21_V_per_m2": -2.21, "asymmetry": 0.0, "Vzz_axis": "along c (towards a neighbouring La)", "isotope": "115In", "quadrupole_coupling_size_MHz": 41.2, "highest_NQR_line_MHz": 6.87}}}, "ground_state": {"method": "r²SCAN", "program": "dft", "energy_above_hull_meV_per_atom": 18, "magnetic_order": "ferromagnetic"}, "notes_on_the_results": {"notes": ["By Löwdin's projections, In's p orbital along the axis of Vzz holds 0.88 electrons, and the two across it 0.85 each on average. These counts move charge from anions to cations, so they compare only between sites with like neighbours, and to about 0.03 electron. In our tests an imbalance of under 0.2 electron followed the gradient poorly.", "At La1, La2, Co1, Co2, Co3 and Co4, a coarser mesh of k-points may change the gradient by up to a quarter, or by 0.04 × 10²¹ V/m² where it is small.", "Where the asymmetry is near 1, Vzz's sign and axis say little."]}, "run_times": {"this_property": ["r²SCAN single point with electric field gradients, 2 runs (40 atoms, spin-polarised): 2.6 min (72 k-points) and 4.5 min (147 k-points) on 16 vCPUs (AMD EPYC).", "r²SCAN single point (40 atoms, 128 k-points, spin-polarised): 5.9 min on 16 vCPUs (AMD EPYC).", "Together these used 3.5 vCPU-hours."]}}